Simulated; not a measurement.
{"formula": "SrCoC", "space_group": "P2_1/c", "property": "electric field gradients and quadrupole couplings", "method": {"name": "r²SCAN", "program": "our DFT code", "known_error": "In our tests on 74 crystals, 83 quadrupole couplings of various elements lay typically 10% from the measured ones, and within 25% four times in five, though small ones can be far off."}, "notes": ["The gradients are for atoms at rest. Vzz is the tensor's principal value of largest size. A coupling is the size of eQVzz/h, for the isotope's tabulated quadrupole moment Q (Stone, IAEA, INDC(NDS)-0833, 2021).", "The remaining notes are on the crystal's structure and ground state.", "r²SCAN puts the magnetic metals Cr, Fe and Co too low in energy beside many of their compounds, so one that has been made can seem unstable, most of all where that element is among its competing phases."], "caution": "Some of these results are doubtful; see the notes after them.", "values": {"sites": {"Sr": {"Vzz_1e21_V_per_m2": -5.49, "asymmetry": 0.15, "isotope": "87Sr", "quadrupole_coupling_size_MHz": 40.5, "highest_NQR_line_MHz": 6.73}, "Co": {"Vzz_1e21_V_per_m2": 4.45, "asymmetry": 0.92, "Vzz_axis": "at 85° to its shortest bond (to C)", "isotope": "59Co", "quadrupole_coupling_size_MHz": 45.2, "highest_NQR_line_MHz": 8.8}, "C": {"Vzz_1e21_V_per_m2": 3.16, "asymmetry": 0.65}}}, "structure": {"cell": {"a": 5.586, "b": 6.264, "c": 6.372, "beta": 120.6}, "sites": [["Sr", "4e", 0.1492, 0.0428, 0.3334], ["Co", "4e", 0.4625, 0.6272, 0.613], ["C", "4e", 0.4542, 0.6635, 0.3158]], "relaxed_in": "r²SCAN", "starting_structure": "a calculated one from the Alexandria database"}, "ground_state": {"method": "r²SCAN", "program": "our DFT code", "energy_above_hull_meV_per_atom": 97, "magnetic_order": "none"}, "repeats": [{"of": "a calculation of field gradients", "report": ["Electric field gradients at Co, by VASP in r²SCAN, for the crystal at rest. Vzz is the tensor's principal value of largest size, in 10²¹ V/m², and η its asymmetry. C_Q is the size of eQVzz/h, for ⁵⁹Co, which has spin 7/2 and Q = +420 mb. Every atom is held where it was in our DFT code's calculation of the field gradients.", "Co: Vzz = +4.44 at 85° to its shortest bond (to C) and η = 0.88, so ⁵⁹Co has C_Q = 45.1 MHz and its highest NQR line at 8.86 MHz.", "Vzz at other sites: Sr −5.71, C +3.34.", "In our tests in r²SCAN, gradients of over 10²¹ V/m² differed between the two codes by 2.5% in the median, and by 14% or more at one site in ten.", "The number of sites follows from the structure, which the repeat holds, so it isn't checked."]}], "notes_on_the_results": {"notes": ["By Löwdin's projections, Co's d orbitals hold 7.80 electrons, and dxy + dx²−y² − (dxz + dyz)/2 − dz² is −0.35, with z along the axis of Vzz. These counts move charge from anions to cations, so they compare only between sites with like neighbours, and to about 0.03 electron. A positive imbalance makes Vzz more positive, but uneven p orbitals, which aren't counted, often outweigh it.", "At Sr and C, a coarser mesh of k-points may change the gradient by up to a quarter, or by 0.04 × 10²¹ V/m² where it is small.", "Where the asymmetry is near 1, Vzz's sign and axis say little."]}, "run_times": {"this_property": ["Our DFT code, r²SCAN single point with electric field gradients, 2 runs (12 atoms): 12 s (490 k-points) and 19 s (900 k-points) on 16 vCPUs (AMD EPYC).", "Our DFT code, r²SCAN single point (12 atoms, 490 k-points): 16 s on 16 vCPUs (AMD EPYC).", "Together these used 13 vCPU-minutes."]}}